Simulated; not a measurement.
{"material": "amorphous SiO₂/largely crystalline HfO₂ with an oxide layer of 75% Ge and 25% Be", "family": "dipole layers between amorphous silica and largely crystalline hafnia", "design": {"dopant": "Ge", "codopant": "Be", "share": 25}, "added_cations_1e14_per_cm2": {"Be": 1.81, "Ge": 5.44}, "method": "Learned potentials made this structure. NEP89 quenched the two films, and PET-MAD relaxed them, and then, with every mass set to 25 u, melted the middle of the stack at 5000 K, held it at 3200 K for 4.5 ps, cooled it to 1400 K in 9 ps and then to 100 K, and relaxed it. r²SCAN at 500 eV (PAW, Γ point, dipole correction) then relaxed it for up to 12 steps, towards 0.12 eV/Å. Atoms tagged 0 stayed where the potentials put them, and those tagged 2 moved as one body. The undoped stacks' and crystalline oxides' values were calculated beforehand in the DFT code, with the same PAW files. A threshold shift is the vacuum step of a blank, which is the same stack with a layer of HfO₂, less this stack's.", "check_against_measurements": "This method missed its check: for six elements, differences between mean shifts were 0.32 V off, where 0.25 was allowed and predicting no change gives 0.44. That supports a large change's direction, and not its size. The other quantities are unchecked. No measured shift was compared for Be. No measured shift was compared for Ge.", "limits": "There is no silicon channel, gate metal or fixed charge, and the layer was put at the interface by hand. The potentials have no explicit long-range electrostatics. PET-MAD's energies favour large dipoles more than r²SCAN's do, so it probably exaggerates differences between layers. The slab's free faces can set its gap. The melt's height is fixed by an assumed volume for each oxide, which the added thickness mostly repeats.", "note": "This is one small glass. Its step scatters from glass to glass by 0.6 to 1.2 V, depending on the layer, so only the mean of many is a prediction. A state's shares are as the DFT code divides it among the atoms, and another division would give other shares.", "zero_of_the_shifts": "The blank only adds HfO₂ to HfO₂, which should shift nothing, yet its vacuum step lies 0.26 ± 0.05 V from that of the stack with no layer, for an unknown cause. So the zero of these shifts is unsure by about that much, and those from the blank were mostly more negative than the measured ones. This layer's mean shift is negative from the blank and positive from the stack with no layer, so the calculation doesn't show which way it moves a threshold.", "threshold_shift_of_all_cells_V": {"mean": -0.013, "standard_error": 0.083, "cells": 125, "mean_from_the_stack_with_no_layer": 0.26}, "r2SCAN": {"vacuum_step_hafnia_less_silica_eV": -0.814, "slab_gap_eV": 3.218, "highest_filled_state_shares": {"Si": 0.0, "O": 0.95, "Hf": 0.05, "Be": 0.0, "Ge": 0.0}, "lowest_empty_state_shares": {"Si": 0.04, "O": 0.55, "Hf": 0.17, "Be": 0.01, "Ge": 0.24}, "threshold_shift_V": -0.604, "largest_force_left_eV_per_angstrom": 0.104, "dopants": {"Be": {"effective_coordination_number": 3.41, "oxygen_bond_angstrom": 1.573, "share_of_its_oxygens_on_Si": 0.14, "share_of_its_oxygens_on_Hf": 1.0}, "Ge": {"effective_coordination_number": 4.18, "oxygen_bond_angstrom": 1.784, "share_of_its_oxygens_on_Si": 0.3, "share_of_its_oxygens_on_Hf": 0.7}}, "Si_O_Si_bridges": 40, "oxygens_on_one_Si": 16, "O_O_bonds": 0}, "structure_from_the_learned_potentials": {"cell_angstrom": [10.5, 10.5, 29.0], "elements": "Si O O Si Si Si Si O O Si Si O Si O O O O O O Si O O Si O O O O Si O Si O Si O O O O O O Si O O O Si O Si O Si Si O Si O Si Si O O Si O O O O O O O Si O Si O O O O O O O O O Hf Hf Hf O O O Hf O Hf O Hf O Hf Hf Hf O O O Hf O O Hf Hf O O Hf Hf O O O Hf O O Hf O O Hf O O O O O Hf Hf O O Hf O O Hf O O Hf Hf O O O O O O O O O O O Hf O O O Be O Ge Ge O O O O O O O Ge O Be O O O O O Ge Ge Ge", "tags": "0001100000110101011101100110010111110111010011111000110111100100101010101212122222122221221121121121212111221112112121221122122221112112112111221111111111111111111111", "positions_angstrom": [[0.76, 0.581, 6.02], [4.452, 4.374, 8.185], [8.65, 3.185, 6.909], [4.34, 6.969, 12.164], [9.746, 4.123, 10.678], [4.683, 7.5, 6.719], [5.706, 1.906, 6.112], [0.191, 9.733, 6.726], [2.17, 0.05, 5.367], [8.631, 1.666, 6.32], [6.85, 7.253, 10.904], [3.61, 7.624, 10.845], [9.533, 9.768, 7.869], [4.055, 2.354, 17.114], [4.379, 6.017, 6.106], [0.312, 2.994, 11.099], [1.183, 1.844, 6.945], [1.949, 10.029, 10.875], [8.278, 3.65, 11.15], [0.675, 2.022, 12.351], [5.341, 3.475, 5.847], [5.797, 10.315, 9.475], [7.437, 3.514, 12.52], [3.704, 10.429, 7.622], [3.813, 7.754, 8.075], [4.525, 0.124, 11.79], [10.255, 5.504, 11.435], [9.352, 4.511, 7.512], [2.787, 3.875, 6.209], [0.021, 7.572, 15.074], [4.206, 8.718, 5.729], [7.185, 2.292, 18.492], [10.181, 9.844, 9.384], [7.702, 4.951, 13.231], [2.21, 0.497, 19.278], [7.231, 0.643, 11.565], [7.197, 1.58, 5.569], [6.377, 8.725, 11.283], [3.245, 4.283, 9.299], [5.731, 6.312, 11.566], [8.646, 0.603, 7.562], [3.623, 3.774, 10.734], [1.56, 3.396, 7.156], [2.054, 3.38, 8.701], [2.954, 7.307, 9.377], [2.16, 0.667, 15.529], [9.777, 6.925, 11.982], [3.11, 0.632, 11.115], [1.534, 8.066, 9.257], [7.62, 7.162, 7.868], [9.89, 1.242, 5.326], [4.726, 0.668, 8.652], [5.975, 10.252, 11.087], [3.552, 8.546, 15.855], [8.622, 8.436, 7.865], [0.8, 9.072, 10.269], [7.101, 6.878, 9.369], [3.655, 1.266, 9.727], [5.891, 3.371, 12.238], [9.582, 4.357, 9.108], [0.354, 4.46, 6.877], [0.151, 8.182, 11.512], [4.675, 0.869, 5.392], [4.265, 4.461, 6.561], [10.077, 0.773, 12.356], [3.661, 10.243, 5.997], [2.595, 5.761, 9.348], [8.454, 5.859, 7.284], [9.637, 6.9, 13.734], [5.608, 1.663, 7.729], [8.048, 2.37, 13.49], [6.298, 7.531, 6.981], [0.337, 6.739, 18.162], [6.622, 1.543, 23.671], [2.19, 3.731, 15.991], [5.184, 1.542, 22.146], [4.052, 3.786, 12.669], [10.44, 5.037, 22.141], [6.296, 10.291, 21.859], [9.067, 5.036, 23.61], [3.77, 6.797, 21.666], [10.434, 1.541, 22.143], [2.783, 6.598, 18.172], [5.182, 8.543, 22.151], [3.768, 10.295, 21.663], [7.769, 10.29, 23.244], [9.028, 3.282, 21.658], [9.358, 6.772, 19.572], [7.772, 6.79, 23.244], [7.773, 3.287, 23.242], [2.311, 1.675, 12.1], [8.235, 5.377, 15.998], [3.811, 8.547, 23.623], [0.814, 2.123, 15.673], [0.915, 8.844, 14.624], [9.022, 6.792, 21.659], [1.572, 5.251, 17.093], [6.887, 9.829, 18.796], [1.37, 8.542, 23.671], [10.264, 5.01, 20.051], [2.519, 6.792, 23.248], [0.121, 3.262, 19.066], [6.305, 3.29, 21.85], [10.273, 1.582, 20.074], [7.826, 8.019, 18.964], [4.053, 3.246, 19.362], [1.056, 3.289, 21.85], [6.628, 5.038, 23.671], [0.267, 0.136, 18.856], [4.828, 10.292, 18.105], [4.569, 1.426, 20.063], [2.521, 3.289, 23.245], [4.626, 8.13, 13.266], [2.975, 8.549, 19.594], [1.048, 6.791, 21.858], [5.526, 6.752, 17.75], [1.046, 10.293, 21.857], [7.325, 7.023, 17.152], [2.517, 10.293, 23.247], [9.063, 8.542, 23.614], [7.854, 10.008, 14.046], [4.416, 6.95, 19.362], [3.812, 1.542, 23.62], [3.778, 3.288, 21.662], [5.297, 8.783, 14.975], [6.297, 6.792, 21.86], [1.376, 5.039, 23.671], [10.433, 8.542, 22.143], [5.188, 5.039, 22.147], [2.122, 3.857, 18.792], [7.257, 1.111, 19.592], [6.771, 9.071, 16.737], [9.019, 10.292, 21.657], [10.376, 4.232, 17.19], [0.526, 1.722, 17.664], [6.623, 8.541, 23.674], [8.282, 5.664, 18.334], [5.114, 0.234, 15.228], [1.37, 1.545, 23.672], [6.851, 1.284, 17.103], [8.528, 10.09, 16.0], [3.635, 5.713, 12.882], [3.816, 5.04, 23.616], [9.062, 1.536, 23.616], [8.804, 4.507, 17.355], [8.92, 10.203, 17.998], [8.376, 0.744, 12.915], [5.087, 0.996, 16.78], [5.36, 8.777, 19.983], [4.116, 2.999, 14.427], [4.688, 5.076, 19.998], [0.969, 6.415, 15.583], [6.776, 7.194, 14.953], [1.281, 9.196, 17.391], [9.707, 0.993, 15.433], [2.091, 9.47, 15.8], [0.181, 8.571, 19.818], [3.562, 3.059, 15.78], [8.239, 7.129, 11.688], [5.939, 3.276, 18.626], [9.263, 8.116, 15.969], [0.687, 2.766, 13.764], [8.553, 3.103, 18.213], [1.565, 7.931, 18.668], [7.995, 6.063, 14.435], [3.728, 10.309, 19.73]]}, "structure_after_r2SCAN": {"cell_angstrom": [10.5, 10.5, 29.0], "elements": "Si O O Si Si Si Si O O Si Si O Si O O O O O O Si O O Si O O O O Si O Si O Si O O O O O O Si O O O Si O Si O Si Si O Si O Si Si O O Si O O O O O O O Si O Si O O O O O O O O O Hf Hf Hf O O O Hf O Hf O Hf O Hf Hf Hf O O O Hf O O Hf Hf O O Hf Hf O O O Hf O O Hf O O Hf O O O O O Hf Hf O O Hf O O Hf O O Hf Hf O O O O O O O O O O O Hf O O O Be O Ge Ge O O O O O O O Ge O Be O O O O O Ge Ge Ge", "tags": "0001100000110101011101100110010111110111010011111000110111100100101010101212122222122221221121121121212111221112112121221122122221112112112111221111111111111111111111", "positions_angstrom": [[0.76, 0.581, 6.02], [4.452, 4.374, 8.185], [8.65, 3.185, 6.909], [4.422, 7.003, 12.181], [9.817, 4.164, 10.675], [4.683, 7.5, 6.719], [5.706, 1.906, 6.112], [0.191, 9.733, 6.726], [2.17, 0.05, 5.367], [8.631, 1.666, 6.32], [6.927, 7.276, 10.919], [3.663, 7.644, 10.858], [9.533, 9.768, 7.869], [4.332, 2.407, 17.078], [4.379, 6.017, 6.106], [0.396, 3.041, 11.07], [1.183, 1.844, 6.945], [1.976, 10.073, 10.871], [8.377, 3.722, 11.23], [0.739, 2.1, 12.349], [5.341, 3.475, 5.847], [5.806, 10.321, 9.473], [7.466, 3.572, 12.547], [3.704, 10.429, 7.622], [3.813, 7.754, 8.075], [4.566, 0.127, 11.781], [10.355, 5.558, 11.382], [9.352, 4.511, 7.512], [2.787, 3.875, 6.209], [0.256, 7.6, 15.026], [4.206, 8.718, 5.729], [7.485, 2.366, 18.435], [10.198, 9.859, 9.372], [7.637, 4.989, 13.316], [2.527, 0.62, 19.232], [7.261, 0.693, 11.579], [7.197, 1.58, 5.569], [6.498, 8.768, 11.27], [3.244, 4.29, 9.298], [5.792, 6.344, 11.552], [8.646, 0.603, 7.562], [3.632, 3.79, 10.734], [1.56, 3.396, 7.156], [2.054, 3.38, 8.701], [2.984, 7.315, 9.401], [2.358, 0.732, 15.407], [9.863, 6.961, 11.966], [3.149, 0.657, 11.123], [1.574, 8.092, 9.273], [7.62, 7.162, 7.868], [9.89, 1.242, 5.326], [4.726, 0.668, 8.652], [6.025, 10.279, 11.08], [3.806, 8.627, 15.818], [8.622, 8.436, 7.865], [0.837, 9.117, 10.259], [7.155, 6.885, 9.383], [3.678, 1.289, 9.727], [5.942, 3.427, 12.155], [9.582, 4.357, 9.108], [0.354, 4.46, 6.877], [0.191, 8.246, 11.506], [4.675, 0.869, 5.392], [4.265, 4.461, 6.561], [10.118, 0.872, 12.363], [3.661, 10.243, 5.997], [2.604, 5.772, 9.363], [8.454, 5.859, 7.284], [9.805, 6.908, 13.708], [5.608, 1.663, 7.729], [8.045, 2.411, 13.519], [6.298, 7.531, 6.981], [0.657, 6.852, 18.09], [7.046, 1.628, 23.63], [2.441, 3.78, 15.954], [5.608, 1.627, 22.105], [4.115, 3.817, 12.656], [10.863, 5.123, 22.1], [6.72, 10.376, 21.818], [9.491, 5.121, 23.569], [4.194, 6.883, 21.625], [10.858, 1.627, 22.102], [3.096, 6.674, 18.152], [5.605, 8.628, 22.11], [4.192, 10.38, 21.622], [8.193, 10.376, 23.203], [9.452, 3.367, 21.617], [9.716, 6.854, 19.528], [8.196, 6.875, 23.203], [8.196, 3.372, 23.201], [2.366, 1.704, 12.111], [8.497, 5.424, 15.992], [4.234, 8.632, 23.582], [1.038, 2.2, 15.633], [1.162, 8.86, 14.559], [9.446, 6.877, 21.618], [1.871, 5.326, 17.053], [7.194, 9.89, 18.785], [1.794, 8.628, 23.63], [10.659, 5.116, 20.014], [2.943, 6.877, 23.207], [0.427, 3.355, 19.043], [6.729, 3.375, 21.809], [10.652, 1.667, 20.042], [8.19, 8.106, 18.925], [4.373, 3.34, 19.335], [1.479, 3.375, 21.81], [7.052, 5.123, 23.63], [0.575, 0.217, 18.816], [5.138, 10.364, 18.097], [4.905, 1.525, 20.024], [2.945, 3.375, 23.204], [4.796, 8.149, 13.273], [3.337, 8.666, 19.526], [1.472, 6.877, 21.817], [5.835, 6.816, 17.723], [1.47, 10.378, 21.816], [7.636, 7.096, 17.154], [2.941, 10.378, 23.206], [9.486, 8.627, 23.573], [7.972, 10.051, 14.057], [4.74, 7.032, 19.343], [4.236, 1.628, 23.579], [4.201, 3.374, 21.621], [5.564, 8.847, 14.945], [6.721, 6.878, 21.819], [1.799, 5.124, 23.63], [10.857, 8.628, 22.102], [5.612, 5.124, 22.106], [2.434, 3.939, 18.742], [7.57, 1.193, 19.543], [7.046, 9.146, 16.743], [9.442, 10.378, 21.616], [10.666, 4.342, 17.181], [0.792, 1.795, 17.609], [7.046, 8.626, 23.633], [8.605, 5.738, 18.337], [5.373, 0.291, 15.215], [1.794, 1.63, 23.631], [7.15, 1.359, 17.051], [8.784, 10.158, 15.983], [3.707, 5.748, 12.898], [4.24, 5.126, 23.575], [9.486, 1.622, 23.576], [9.097, 4.592, 17.346], [9.23, 10.286, 17.953], [8.42, 0.808, 12.919], [5.381, 1.061, 16.761], [5.756, 8.8, 19.958], [4.296, 2.997, 14.384], [5.033, 5.159, 19.96], [1.194, 6.428, 15.509], [7.015, 7.267, 14.977], [1.589, 9.299, 17.34], [9.928, 1.067, 15.383], [2.337, 9.538, 15.717], [0.567, 8.661, 19.79], [3.789, 3.069, 15.758], [8.308, 7.113, 11.722], [6.241, 3.351, 18.562], [9.52, 8.174, 15.927], [0.784, 2.893, 13.734], [8.85, 3.185, 18.172], [1.907, 8.028, 18.611], [8.182, 6.096, 14.439], [4.036, 10.432, 19.692]]}, "run_times": ["melt and quench of 2 cells with the learned potential PET-MAD, 64 runs (166 atoms): 2,776 to 7,722 s each on 4 vCPUs (AMD EPYC, Intel Xeon).", "r²SCAN relaxation, 128 runs (166 atoms): 108 to 814 s each on 16 vCPUs (AMD EPYC, Intel Xeon).", "HSE06 single point, 4 runs (166 atoms): 473 to 689 s each on 16 vCPUs (AMD EPYC)."]}